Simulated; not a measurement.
{"formula": "Cs2SrCu2Cl6", "space_group": "C2/m", "property": "relaxed structure and formation energy", "method": {"name": "r²SCAN+rVV10", "program": "dft"}, "notes": ["The hull is built from a list of measured and predicted phases of these elements, in the same method. Most of those were relaxed by a learned potential and then loosely by DFT, which in a few left the potential's cell as it was.", "In our tests the cohesive energies of 22 transition metals missed by 0.4 eV per atom on average, and a compound carries its elements' errors in proportion.", "A label such as Cl1 counts that element's sites, in the structure's order.", "The formation energy is relative to bcc Cs, fcc Sr (ferromagnetic in r²SCAN+rVV10, unlike the real metal; the moments lower that metal by about 8 meV per Sr atom), fcc Cu and Cl₂ molecules.", "Our list of phases has no other structure of this formula, so none was compared.", "r²SCAN binds monovalent Cu in halides too weakly against divalent Cu and the metal, by 0.3 to 0.5 eV for each Cu atom in our tests against measurement. So it makes the real CuCl, CuBr and CuI unstable, and halides with less Cu too stable.", "r²SCAN+rVV10 puts Cu's and Ag's filled d levels too high, so such a compound's gap is typically 1 to 2 eV too narrow, and can close."], "structure": {"cell": {"a": 13.102, "b": 7.546, "c": 7.766, "beta": 121.26}, "sites": [["Cs", "4i", 0.234, 0, 0.7169], ["Sr", "2a", 0, 0, 0], ["Cu", "4i", 0.4465, 0, 0.3037], ["Cl", "4i", 0.2524, 0, 0.1945], ["Cl", "8j", 0.0354, 0.2509, 0.298]], "relaxed_in": "r²SCAN+rVV10", "before_relaxation": {"source": "a calculated one from the Alexandria database", "space_group": "C2/m", "cell": {"a": 13.265, "b": 7.585, "c": 8.217, "beta": 120.5}, "sites": [["Cs", "4i", 0.2226, 0, 0.7038], ["Sr", "2a", 0, 0, 0], ["Cu", "4i", 0.4438, 0, 0.2749], ["Cl", "4i", 0.2508, 0, 0.1646], ["Cl", "8j", 0.0401, 0.2504, 0.2928]]}}, "values": {"formation_energy_eV_per_atom": -1.862, "energy_above_hull_meV_per_atom": 48, "cohesive_energy_eV_per_atom": 3.65, "band_gap_eV": 2.84, "gap_is_direct": false, "least_direct_gap_eV": 2.88, "density_g_per_cm3": 3.51, "volume_Å3_per_atom": 29.83, "magnetic_order": "none", "dimensions_of_bonding": 3, "is_polar": false, "nearest_neighbours_Å": {"Cu–Cl": 2.22, "Sr–Cl": 2.83, "Cs–Cl": 3.49}, "neighbours": {"Cs": "10 Cl at 3.49 to 4.19 Å and 1 Cu at 3.92 Å [2 more Cl at 4.58 Å]", "Sr": "6 Cl (2 at 2.83 and 4 at 2.84 Å) [SrCl₆ octahedron, angles 84 to 96°]", "Cu": "3 Cl at 2.22 Å and 1 Cu at 2.61 Å [CuCl₃, with angles of 115 and 120°]", "Cl1": "1 Cu at 2.22 Å, 1 Sr at 2.83 Å and 4 Cs (1 at 3.59, 2 at 3.82 and 1 at 4.19 Å)", "Cl2": "1 Cu at 2.22 Å, 1 Sr at 2.84 Å and 3 Cs (1 at 3.49, 1 at 3.61 and 1 at 3.95 Å)"}, "lowest_mixture_of_other_formulas": [{"formula": "Cs3Cu3Cl8", "space_group": "C2/c", "share_of_atoms": 0.509, "formation_energy_eV_per_atom": -1.496, "structure_is_by_analogy": true}, {"formula": "CsSr2Cl5", "space_group": "P2_1/c", "share_of_atoms": 0.364, "formation_energy_eV_per_atom": -2.806, "structure_is_by_analogy": true}, {"formula": "Cu", "share_of_atoms": 0.073}, {"formula": "CsCl", "space_group": "Pm-3m", "share_of_atoms": 0.054, "formation_energy_eV_per_atom": -2.341, "structure_is_from": "the Materials Project"}], "energy_above_that_mixture_meV_per_atom": 48}, "notes_on_the_results": {"notes": ["DFT reaches this structure both by itself and after a learned potential has taken the relaxation's first steps. No distortion of lower symmetry was looked for, except any that an order of spins or orbitals brings, so the crystal may be unstable against one.", "Through its 6 Cl, Sr shares corners with 6 Cu. Through its 3 Cl, Cu shares corners with 3 Sr. That count leaves out Cs.", "No moments survive from a start with parallel spins.", "The band gap is indirect, from the zone-boundary point k = (0, 0, 0.5) to Γ. The least direct gap lies at Γ. Here k is in the reciprocal axes of the conventional cell."], "on_the_method": {"known_error": "On compounds with a large volume per atom in our tests, it missed measured formation enthalpies by 0.06 eV per atom and volumes by 1.7% on average. Its competing phases and elements may have used any of our builds. Put on one zero, their energies agreed within 0.13 meV per atom in nine of ten, but about one magnetic run in fifty ended in another state."}}, "run_times": {"relaxation_and_ground_state": ["The learned potential PET-MAD, first guess at the structure, which DFT may not use (11 atoms): 10 s on 4 vCPUs (Intel Xeon).", "r²SCAN+rVV10 single point, 2 runs (11 atoms, 3×3×3 k-mesh, spin-polarised): 14 to 17 s each on 4 vCPUs (Intel Xeon).", "r²SCAN+rVV10 single point (11 atoms, 120 k-points): 10 s on 16 vCPUs (Intel Xeon).", "r²SCAN+rVV10 relaxation, 3 runs (11 atoms, 3×3×3 k-mesh): from 6 s (2 steps) to 9 s (5 steps) on 16 vCPUs (Intel Xeon), summing to 22 s.", "r²SCAN+rVV10 single point with band energies (11 atoms, 3×3×3 k-mesh, bands at 92 k-points): 21 s on 16 vCPUs (Intel Xeon).", "r²SCAN+rVV10 single point with band energies (11 atoms, 3×3×3 k-mesh, bands at 30 k-points): 20 s on 4 vCPUs (Intel Xeon).", "Together these used 18 vCPU-minutes."]}}